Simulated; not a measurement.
{"material": "amorphous HfO₂ on GaAs", "family": "amorphous insulators on silicon, germanium and other cubic channels", "design": {"channel": "GaAs", "host": "Hf", "guest": null, "share": 0.3, "nitrogen": 0}, "what": "one periodic stack of amorphous HfO₂ and GaAs(001), with two interfaces", "formula": "Ga48Hf42As40O96", "method": "A stack is periodic, with two abrupt interfaces on GaAs(001), and has no native oxide, interlayer, hydrogen or fixed charge. Both of the channel's faces end in Ga. The insulator has just enough extra anions to take the electrons of the faces' cut bonds. The insulator was melted and quenched between the faces by the learned potential PET-MAD, with every mass set to 25 u, under restraints that keep the channel whole, its back bonds free of anions, the anions apart and the film unpolarised. Then r²SCAN relaxed it for up to about eight steps at one k-point, with the channel's inner planes held, and lined up the two sides by the potentials at their atoms. The insulator's edges are medians over 6 cells of the glass alone, which PET-MAD quenched and r²SCAN relaxed. They are from PBE0 with 1/ε∞ of exact exchange, in one snapshot of PET-MAD's zero-point and 300 K vibrations. The channel's edges are HSE06's at r²SCAN's lattice, with the valence edge raised as spin–orbit coupling raises r²SCAN's. The code is our DFT code, but for the channel's lattice and spin–orbit shift and the glass's ε∞, which are VASP's.", "check_against_measurements": {"summary": "This method failed its check, against internal photoemission from one group on 12 channels and photoemission from seven groups on silicon. Between channels, a change in the insulator's conduction edge over the channel's valence edge was 0.68 eV off (root mean square), where 0.5 was allowed and predicting no change gives 0.70. A change of insulator was 0.69 eV off for electrons, against 0.64, and 0.87 for holes, against 0.92. Without silica, both were about twice as far off as predicting no change. Against internal photoemission, the conduction edges of insulators other than silica lay 0.5 eV too low on silicon, on average, and 0.5 eV too high on germanium. Barriers for holes were 0.7 eV too high on average, and Al₂O₃'s and HfO₂'s on silicon 0.9 to 2.3 eV too high. Nine of the alloy channels weren't compared, SiGe among them. The channel's gap, which the barrier for electrons subtracts, is unchecked, as are the density, the permittivity and the bonds.", "properties": {}}, "caveats": ["The potential feels no long-range field, and it sets where the ions near the interface end up, and so the interface's dipole. Melting eight pairs again in r²SCAN moved their mean barriers by up to 0.7 eV, and the standard errors leave that out.", "A stack has a gap if r²SCAN gives it over 0.3 eV at its one k-point. The others are averaged in, and the mean is unsound if they are the majority.", "By our own rule, a cell is partly crystallised if its cations' strongest Bragg peak is over half a perfect crystal's. Glassy ones have 0.15 to 0.4 of it, and some lie between.", "The hybrid's gaps of these glasses can miss those of real films by about 2 eV either way. Silica's is 9.9 eV against a measured 8.9 (Afanas'ev and Stesmans, 2000)."], "this_stack": {"electron_barrier_ev": 2.512, "hole_barrier_ev": 2.489, "r2scan_gap_at_one_k_point_ev": 1.765}, "mean_of_all_stacks": {"electron_barrier_ev": 2.2, "hole_barrier_ev": 2.8, "percent_with_a_gap": 100.0}, "partly_crystallised": false, "strongest_bragg_peak_of_the_cations": 0.323, "mean_atom_of_the_channel_faces": {"bonds_to_insulator_anions": 2.062, "bonds_to_insulator_cations": 0.125, "bonds_along_the_face": 0.0, "share_with_under_four_bonds": 0.062}, "largest_force_left_ev_angstrom": 0.035, "quench_ps": 13.8, "structure_from_learned_potential": {"lattice_angstrom": [[11.336, 0.0, 0.0], [0.0, 11.336, 0.0], [0.0, 0.0, 30.439]], "sites_fractional": [["Ga", 0.02, 0.0303, 0.4707], ["Ga", 0.2473, 0.2425, 0.4465], ["Ga", 0.9991, 0.4691, 0.4713], ["Ga", 0.2509, 0.7616, 0.4778], ["Ga", 0.4774, 0.9679, 0.4718], ["Ga", 0.7535, 0.2697, 0.4731], ["Ga", 0.5207, 0.5208, 0.4663], ["Ga", 0.729, 0.7043, 0.4537], ["As", 0.1224, 0.3838, 0.4117], ["As", 0.3873, 0.1085, 0.4172], ["As", 0.1243, 0.8766, 0.4243], ["As", 0.376, 0.6364, 0.4226], ["As", 0.6231, 0.3737, 0.4214], ["As", 0.8665, 0.1277, 0.4255], ["As", 0.6224, 0.8693, 0.4221], ["As", 0.8911, 0.6129, 0.4186], ["Ga", 0.9933, 0.2463, 0.3729], ["Ga", 0.2465, 0.9944, 0.373], ["Ga", 0.0033, 0.7548, 0.3737], ["Ga", 0.2583, 0.5105, 0.3722], ["Ga", 0.5025, 0.2487, 0.3727], ["Ga", 0.7507, 0.9998, 0.3752], ["Ga", 0.4987, 0.7483, 0.3722], ["Ga", 0.7502, 0.4975, 0.3728], ["As", 0.125, 0.125, 0.3259], ["As", 0.375, 0.375, 0.3259], ["As", 0.125, 0.625, 0.3259], ["As", 0.375, 0.875, 0.3259], ["As", 0.625, 0.125, 0.3259], ["As", 0.875, 0.375, 0.3259], ["As", 0.625, 0.625, 0.3259], ["As", 0.875, 0.875, 0.3259], ["Ga", 0.0, 0.0, 0.2793], ["Ga", 0.25, 0.25, 0.2793], ["Ga", 0.0, 0.5, 0.2793], ["Ga", 0.25, 0.75, 0.2793], ["Ga", 0.5, 0.0, 0.2793], ["Ga", 0.75, 0.25, 0.2793], ["Ga", 0.5, 0.5, 0.2793], ["Ga", 0.75, 0.75, 0.2793], ["As", 0.125, 0.375, 0.2328], ["As", 0.375, 0.125, 0.2328], ["As", 0.125, 0.875, 0.2328], ["As", 0.375, 0.625, 0.2328], ["As", 0.625, 0.375, 0.2328], ["As", 0.875, 0.125, 0.2328], ["As", 0.625, 0.875, 0.2328], ["As", 0.875, 0.625, 0.2328], ["Ga", 0.0, 0.25, 0.1862], ["Ga", 0.25, 0.0, 0.1862], ["Ga", 0.0, 0.75, 0.1862], ["Ga", 0.25, 0.5, 0.1862], ["Ga", 0.5, 0.25, 0.1862], ["Ga", 0.75, 0.0, 0.1862], ["Ga", 0.5, 0.75, 0.1862], ["Ga", 0.75, 0.5, 0.1862], ["As", 0.125, 0.125, 0.1397], ["As", 0.375, 0.375, 0.1397], ["As", 0.125, 0.625, 0.1397], ["As", 0.375, 0.875, 0.1397], ["As", 0.625, 0.125, 0.1397], ["As", 0.875, 0.375, 0.1397], ["As", 0.625, 0.625, 0.1397], ["As", 0.875, 0.875, 0.1397], ["Ga", 0.0015, 0.001, 0.0922], ["Ga", 0.2454, 0.2533, 0.0943], ["Ga", 0.9974, 0.5026, 0.0935], ["Ga", 0.2494, 0.7533, 0.0958], ["Ga", 0.4997, 0.0076, 0.0931], ["Ga", 0.7496, 0.2491, 0.0888], ["Ga", 0.51, 0.4981, 0.0921], ["Ga", 0.75, 0.7555, 0.0901], ["As", 0.1283, 0.3835, 0.0481], ["As", 0.3723, 0.1384, 0.0457], ["As", 0.1358, 0.8795, 0.0458], ["As", 0.3829, 0.6357, 0.0537], ["As", 0.6365, 0.3867, 0.038], ["As", 0.8827, 0.1209, 0.0421], ["As", 0.6311, 0.8968, 0.0461], ["As", 0.8886, 0.6293, 0.0419], ["Ga", 0.9949, 0.2695, 0.0018], ["Ga", 0.2781, 0.9883, 0.9999], ["Ga", 0.06, 0.7173, 0.0017], ["Ga", 0.2616, 0.5166, 0.0081], ["Ga", 0.4612, 0.2964, 0.0019], ["Ga", 0.7592, 0.0016, 0.9903], ["Ga", 0.4919, 0.7724, 0.0081], ["Ga", 0.7942, 0.4983, 0.9878], ["O", 0.1764, 0.2579, 0.6512], ["O", 0.9379, 0.1724, 0.6593], ["O", 0.0719, 0.2345, 0.9479], ["O", 0.0231, 0.7757, 0.5914], ["O", 0.248, 0.8084, 0.6887], ["O", 0.3833, 0.7639, 0.7959], ["Hf", 0.4678, 0.6299, 0.7582], ["Hf", 0.7267, 0.4772, 0.7439], ["O", 0.5411, 0.5476, 0.6208], ["Hf", 0.6362, 0.9291, 0.7104], ["O", 0.0182, 0.9745, 0.7223], ["O", 0.3284, 0.3655, 0.8672], ["O", 0.7616, 0.6012, 0.6894], ["O", 0.7359, 0.6784, 0.6004], ["O", 0.3072, 0.2438, 0.7748], ["Hf", 0.1664, 0.6639, 0.9036], ["O", 0.7762, 0.5726, 0.9331], ["O", 0.1352, 0.8015, 0.5224], ["O", 0.5856, 0.8415, 0.8296], ["O", 0.7832, 0.8176, 0.8761], ["Hf", 0.8597, 0.7897, 0.624], ["O", 0.8327, 0.9381, 0.5943], ["Hf", 0.784, 0.2386, 0.6857], ["Hf", 0.2929, 0.4606, 0.5322], ["O", 0.682, 0.2295, 0.5245], ["O", 0.2897, 0.3058, 0.4998], ["Hf", 0.68, 0.7334, 0.9274], ["O", 0.9448, 0.1622, 0.7904], ["O", 0.6244, 0.6392, 0.8705], ["O", 0.8742, 0.3715, 0.4918], ["O", 0.4827, 0.0032, 0.6941], ["O", 0.244, 0.3292, 0.5794], ["O", 0.7228, 0.8328, 0.667], ["O", 0.1704, 0.0588, 0.8379], ["O", 0.2253, 0.5581, 0.5847], ["O", 0.7284, 0.2788, 0.7492], ["Hf", 0.8688, 0.9879, 0.7658], ["O", 0.551, 0.515, 0.7106], ["O", 0.5179, 0.8055, 0.9115], ["Hf", 0.2773, 0.4703, 0.8172], ["Hf", 0.9333, 0.8577, 0.9064], ["O", 0.0145, 0.0411, 0.5351], ["Hf", 0.7824, 0.2411, 0.8113], ["O", 0.2949, 0.8117, 0.8798], ["O", 0.6388, 0.1995, 0.8493], ["O", 0.3956, 0.2651, 0.6942], ["Hf", 0.0992, 0.8078, 0.7192], ["O", 0.47, 0.4932, 0.5255], ["Hf", 0.9088, 0.0928, 0.5974], ["O", 0.0721, 0.6435, 0.7432], ["O", 0.7139, 0.4177, 0.8096], ["Hf", 0.4504, 0.7103, 0.8574], ["O", 0.1822, 0.626, 0.9749], ["Hf", 0.4273, 0.4305, 0.9123], ["O", 0.363, 0.8682, 0.4998], ["Hf", 0.6197, 0.206, 0.9149], ["O", 0.1267, 0.1567, 0.4755], ["Hf", 0.1316, 0.2264, 0.5366], ["O", 0.0424, 0.7605, 0.8668], ["Hf", 0.3692, 0.9035, 0.6565], ["O", 0.3549, 0.5949, 0.902], ["O", 0.5016, 0.8128, 0.6283], ["O", 0.5335, 0.7373, 0.5473], ["Hf", 0.9499, 0.5609, 0.7014], ["O", 0.1416, 0.3866, 0.7866], ["O", 0.6435, 0.3216, 0.6591], ["O", 0.8544, 0.3982, 0.6977], ["O", 0.853, 0.6145, 0.8405], ["O", 0.1304, 0.8186, 0.7859], ["Hf", 0.613, 0.5949, 0.5603], ["O", 0.9014, 0.3792, 0.9688], ["Hf", 0.6179, 0.6769, 0.6624], ["Hf", 0.2373, 0.3621, 0.7212], ["O", 0.8475, 0.3415, 0.8717], ["O", 0.752, 0.1682, 0.6153], ["O", 0.539, 0.0002, 0.5249], ["Hf", 0.9949, 0.3637, 0.9082], ["O", 0.4429, 0.5574, 0.8211], ["O", 0.3932, 0.884, 0.9786], ["Hf", 0.4046, 0.9418, 0.9116], ["O", 0.4032, 0.9911, 0.8459], ["O", 0.5293, 0.7594, 0.7135], ["O", 0.0032, 0.5087, 0.6048], ["O", 0.0507, 0.0027, 0.6245], ["Hf", 0.4846, 0.4056, 0.6613], ["O", 0.7993, 0.8659, 0.957], ["Hf", 0.1606, 0.4319, 0.6283], ["O", 0.2829, 0.9993, 0.7579], ["Hf", 0.268, 0.9053, 0.8112], ["O", 0.5964, 0.6775, 0.9794], ["O", 0.4689, 0.2525, 0.943], ["O", 0.6422, 0.6268, 0.7775], ["Hf", 0.0943, 0.1074, 0.6807], ["O", 0.9732, 0.2559, 0.5705], ["O", 0.6579, 0.5984, 0.491], ["Hf", 0.3957, 0.1193, 0.7381], ["O", 0.2574, 0.0355, 0.9386], ["Hf", 0.7357, 0.7507, 0.814], ["O", 0.085, 0.2599, 0.8642], ["O", 0.7678, 0.0583, 0.7144], ["O", 0.7634, 0.053, 0.8139], ["Hf", 0.7376, 0.4958, 0.8678], ["O", 0.3113, 0.4555, 0.6633], ["O", 0.2686, 0.0613, 0.6685], ["O", 0.0957, 0.4547, 0.6907], ["Hf", 0.4558, 0.8879, 0.5635], ["O", 0.5369, 0.0728, 0.7721], ["O", 0.7328, 0.4295, 0.573], ["Hf", 0.5827, 0.0208, 0.8315], ["O", 0.1727, 0.6015, 0.8358], ["O", 0.286, 0.867, 0.5941], ["O", 0.6027, 0.4004, 0.902], ["Hf", 0.0116, 0.6728, 0.8068], ["Hf", 0.0892, 0.6444, 0.5532], ["O", 0.9047, 0.8171, 0.7934], ["O", 0.0462, 0.7729, 0.9458], ["O", 0.9856, 0.0206, 0.905], ["Hf", 0.6436, 0.2755, 0.5846], ["Hf", 0.1247, 0.2084, 0.7981], ["O", 0.7215, 0.8735, 0.7621], ["O", 0.7246, 0.1329, 0.9573], ["O", 0.2211, 0.1004, 0.5705], ["O", 0.9478, 0.578, 0.5219], ["O", 0.552, 0.0431, 0.9026], ["Hf", 0.132, 0.9248, 0.5718], ["O", 0.432, 0.036, 0.6077], ["O", 0.1194, 0.2137, 0.7314], ["O", 0.9673, 0.7366, 0.6771], ["O", 0.4704, 0.2928, 0.6038], ["Hf", 0.9081, 0.4229, 0.5573], ["O", 0.8813, 0.5547, 0.7618], ["O", 0.3661, 0.4225, 0.9766], ["O", 0.0748, 0.5124, 0.9068], ["Hf", 0.3283, 0.1766, 0.6173], ["Hf", 0.1276, 0.111, 0.9002], ["O", 0.0906, 0.4088, 0.5233], ["O", 0.3292, 0.5005, 0.7523], ["O", 0.2164, 0.6025, 0.5014]]}, "structure_after_r2scan": {"lattice_angstrom": [[11.336, 0.0, 0.0], [0.0, 11.336, 0.0], [0.0, 0.0, 30.439]], "sites_fractional": [["Ga", 0.0149, 0.0225, 0.4695], ["Ga", 0.2421, 0.2352, 0.447], ["Ga", 0.9931, 0.4628, 0.4712], ["Ga", 0.2455, 0.752, 0.4779], ["Ga", 0.4714, 0.9616, 0.4732], ["Ga", 0.7482, 0.2622, 0.4715], ["Ga", 0.515, 0.5145, 0.4655], ["Ga", 0.7246, 0.7002, 0.4546], ["As", 0.1204, 0.3798, 0.4125], ["As", 0.3856, 0.1053, 0.418], ["As", 0.1223, 0.8719, 0.4239], ["As", 0.3734, 0.6324, 0.4225], ["As", 0.6207, 0.3709, 0.4204], ["As", 0.8638, 0.1228, 0.4243], ["As", 0.6191, 0.8663, 0.423], ["As", 0.8876, 0.6109, 0.4189], ["Ga", 0.9916, 0.2438, 0.373], ["Ga", 0.2448, 0.9924, 0.3733], ["Ga", 0.0005, 0.7521, 0.3737], ["Ga", 0.2554, 0.5071, 0.3725], ["Ga", 0.4996, 0.2461, 0.3727], ["Ga", 0.7474, 0.9962, 0.3749], ["Ga", 0.4971, 0.7462, 0.3726], ["Ga", 0.748, 0.4962, 0.3728], ["As", 0.125, 0.125, 0.3259], ["As", 0.375, 0.375, 0.3259], ["As", 0.125, 0.625, 0.3259], ["As", 0.375, 0.875, 0.3259], ["As", 0.625, 0.125, 0.3259], ["As", 0.875, 0.375, 0.3259], ["As", 0.625, 0.625, 0.3259], ["As", 0.875, 0.875, 0.3259], ["Ga", 0.0, 0.0, 0.2793], ["Ga", 0.25, 0.25, 0.2793], ["Ga", 0.0, 0.5, 0.2793], ["Ga", 0.25, 0.75, 0.2793], ["Ga", 0.5, 0.0, 0.2793], ["Ga", 0.75, 0.25, 0.2793], ["Ga", 0.5, 0.5, 0.2793], ["Ga", 0.75, 0.75, 0.2793], ["As", 0.125, 0.375, 0.2328], ["As", 0.375, 0.125, 0.2328], ["As", 0.125, 0.875, 0.2328], ["As", 0.375, 0.625, 0.2328], ["As", 0.625, 0.375, 0.2328], ["As", 0.875, 0.125, 0.2328], ["As", 0.625, 0.875, 0.2328], ["As", 0.875, 0.625, 0.2328], ["Ga", 0.0, 0.25, 0.1862], ["Ga", 0.25, 0.0, 0.1862], ["Ga", 0.0, 0.75, 0.1862], ["Ga", 0.25, 0.5, 0.1862], ["Ga", 0.5, 0.25, 0.1862], ["Ga", 0.75, 0.0, 0.1862], ["Ga", 0.5, 0.75, 0.1862], ["Ga", 0.75, 0.5, 0.1862], ["As", 0.125, 0.125, 0.1397], ["As", 0.375, 0.375, 0.1397], ["As", 0.125, 0.625, 0.1397], ["As", 0.375, 0.875, 0.1397], ["As", 0.625, 0.125, 0.1397], ["As", 0.875, 0.375, 0.1397], ["As", 0.625, 0.625, 0.1397], ["As", 0.875, 0.875, 0.1397], ["Ga", 0.9994, 0.001, 0.0922], ["Ga", 0.2442, 0.2528, 0.094], ["Ga", 0.9963, 0.502, 0.0929], ["Ga", 0.2475, 0.7541, 0.0957], ["Ga", 0.4983, 0.0075, 0.0932], ["Ga", 0.7472, 0.2486, 0.0885], ["Ga", 0.5079, 0.4981, 0.092], ["Ga", 0.7502, 0.7533, 0.09], ["As", 0.1221, 0.3778, 0.047], ["As", 0.3678, 0.1329, 0.0457], ["As", 0.1294, 0.8756, 0.0454], ["As", 0.3761, 0.6313, 0.0535], ["As", 0.6293, 0.3829, 0.0373], ["As", 0.8744, 0.1146, 0.042], ["As", 0.6259, 0.8909, 0.0468], ["As", 0.8819, 0.6244, 0.041], ["Ga", 0.9852, 0.2627, 0.0018], ["Ga", 0.2712, 0.9833, 0.9999], ["Ga", 0.0521, 0.7123, 0.0016], ["Ga", 0.2541, 0.512, 0.0076], ["Ga", 0.4535, 0.291, 0.0016], ["Ga", 0.7482, 0.9924, 0.99], ["Ga", 0.4856, 0.7671, 0.0086], ["Ga", 0.7832, 0.4912, 0.9871], ["O", 0.161, 0.2448, 0.6518], ["O", 0.9225, 0.1575, 0.6581], ["O", 0.0583, 0.2228, 0.9478], ["O", 0.0119, 0.7641, 0.59], ["O", 0.2278, 0.7926, 0.6871], ["O", 0.3683, 0.7486, 0.7952], ["Hf", 0.453, 0.6116, 0.7573], ["Hf", 0.711, 0.4594, 0.7435], ["O", 0.528, 0.533, 0.6197], ["Hf", 0.6226, 0.9115, 0.708], ["O", 0.0013, 0.9602, 0.7213], ["O", 0.3128, 0.3492, 0.8664], ["O", 0.7459, 0.585, 0.6892], ["O", 0.7252, 0.6637, 0.5986], ["O", 0.2877, 0.2247, 0.7723], ["Hf", 0.1505, 0.6524, 0.9032], ["O", 0.7624, 0.5616, 0.9321], ["O", 0.1268, 0.7903, 0.5212], ["O", 0.5701, 0.8296, 0.8289], ["O", 0.7693, 0.8038, 0.875], ["Hf", 0.8473, 0.7758, 0.6222], ["O", 0.8207, 0.9252, 0.593], ["Hf", 0.7687, 0.2238, 0.6843], ["Hf", 0.2841, 0.4493, 0.5327], ["O", 0.672, 0.2198, 0.5217], ["O", 0.2829, 0.2938, 0.501], ["Hf", 0.6663, 0.7229, 0.9265], ["O", 0.9291, 0.1446, 0.7907], ["O", 0.6098, 0.6273, 0.8696], ["O", 0.8675, 0.3638, 0.4905], ["O", 0.4658, 0.982, 0.6949], ["O", 0.232, 0.3172, 0.58], ["O", 0.711, 0.8149, 0.6654], ["O", 0.1567, 0.0447, 0.8379], ["O", 0.2149, 0.5457, 0.5849], ["O", 0.7185, 0.2631, 0.7485], ["Hf", 0.851, 0.9735, 0.7646], ["O", 0.5357, 0.4952, 0.7103], ["O", 0.5024, 0.7917, 0.9112], ["Hf", 0.2614, 0.4578, 0.8174], ["Hf", 0.9182, 0.8462, 0.9059], ["O", 0.0042, 0.0278, 0.5332], ["Hf", 0.7679, 0.2261, 0.8114], ["O", 0.2786, 0.7973, 0.8796], ["O", 0.6253, 0.1852, 0.8494], ["O", 0.3803, 0.2462, 0.6909], ["Hf", 0.0807, 0.7932, 0.7186], ["O", 0.4615, 0.4806, 0.5237], ["Hf", 0.8961, 0.0807, 0.5958], ["O", 0.0533, 0.6296, 0.7427], ["O", 0.697, 0.4016, 0.8091], ["Hf", 0.4358, 0.6973, 0.8565], ["O", 0.1729, 0.6202, 0.9744], ["Hf", 0.4117, 0.4162, 0.9114], ["O", 0.355, 0.8626, 0.4998], ["Hf", 0.6043, 0.1933, 0.9147], ["O", 0.1203, 0.1486, 0.4748], ["Hf", 0.1236, 0.2165, 0.5365], ["O", 0.0251, 0.7475, 0.8662], ["Hf", 0.3518, 0.8869, 0.656], ["O", 0.3379, 0.5794, 0.9006], ["O", 0.4888, 0.8006, 0.6285], ["O", 0.5198, 0.7236, 0.5475], ["Hf", 0.9335, 0.5453, 0.7008], ["O", 0.1281, 0.3709, 0.7867], ["O", 0.6274, 0.3042, 0.6581], ["O", 0.8383, 0.3828, 0.695], ["O", 0.8363, 0.6007, 0.8387], ["O", 0.1135, 0.8037, 0.7852], ["Hf", 0.6016, 0.5816, 0.5593], ["O", 0.8902, 0.3709, 0.9693], ["Hf", 0.605, 0.6604, 0.6615], ["Hf", 0.2197, 0.3456, 0.7209], ["O", 0.8322, 0.3291, 0.8716], ["O", 0.7397, 0.1565, 0.6125], ["O", 0.5332, 0.9898, 0.5266], ["Hf", 0.98, 0.3509, 0.9081], ["O", 0.4277, 0.5431, 0.8208], ["O", 0.3869, 0.8791, 0.9795], ["Hf", 0.3889, 0.9278, 0.9115], ["O", 0.3871, 0.9741, 0.8456], ["O", 0.5146, 0.7391, 0.7122], ["O", 0.9914, 0.4968, 0.6039], ["O", 0.0373, 0.9902, 0.6233], ["Hf", 0.4706, 0.3903, 0.6598], ["O", 0.7851, 0.8565, 0.9561], ["Hf", 0.1478, 0.4196, 0.6284], ["O", 0.2668, 0.9809, 0.7574], ["Hf", 0.251, 0.8894, 0.8108], ["O", 0.5894, 0.6713, 0.9804], ["O", 0.4541, 0.2415, 0.9432], ["O", 0.6264, 0.6112, 0.7769], ["Hf", 0.0783, 0.0929, 0.6803], ["O", 0.9621, 0.2439, 0.5688], ["O", 0.6514, 0.5922, 0.4902], ["Hf", 0.3778, 0.1019, 0.7363], ["O", 0.2441, 0.0245, 0.9386], ["Hf", 0.7182, 0.7377, 0.8131], ["O", 0.0687, 0.2464, 0.8637], ["O", 0.7506, 0.0421, 0.7123], ["O", 0.7444, 0.0387, 0.8118], ["Hf", 0.7216, 0.4825, 0.8666], ["O", 0.2975, 0.4411, 0.6634], ["O", 0.2537, 0.0459, 0.669], ["O", 0.0806, 0.441, 0.6905], ["Hf", 0.4462, 0.8767, 0.564], ["O", 0.5159, 0.0663, 0.7728], ["O", 0.7218, 0.4154, 0.5717], ["Hf", 0.5636, 0.0101, 0.8311], ["O", 0.155, 0.588, 0.8351], ["O", 0.2742, 0.8552, 0.593], ["O", 0.586, 0.3875, 0.9005], ["Hf", 0.9948, 0.6593, 0.8064], ["Hf", 0.0811, 0.6331, 0.5528], ["O", 0.8875, 0.8033, 0.7917], ["O", 0.0317, 0.7625, 0.9453], ["O", 0.9723, 0.0084, 0.9042], ["Hf", 0.6306, 0.2619, 0.5818], ["Hf", 0.109, 0.1928, 0.798], ["O", 0.7033, 0.8579, 0.7604], ["O", 0.7111, 0.1227, 0.957], ["O", 0.2081, 0.0888, 0.5712], ["O", 0.9397, 0.5684, 0.5211], ["O", 0.5335, 0.0328, 0.9023], ["Hf", 0.1197, 0.9134, 0.5707], ["O", 0.4186, 0.0234, 0.6087], ["O", 0.0977, 0.1994, 0.7311], ["O", 0.9517, 0.721, 0.6758], ["O", 0.4573, 0.2801, 0.6018], ["Hf", 0.8975, 0.4117, 0.5563], ["O", 0.8653, 0.5331, 0.7609], ["O", 0.3586, 0.4167, 0.9768], ["O", 0.0598, 0.4995, 0.9068], ["Hf", 0.3164, 0.164, 0.6185], ["Hf", 0.1136, 0.0997, 0.9], ["O", 0.0827, 0.399, 0.5228], ["O", 0.3141, 0.4821, 0.7523], ["O", 0.2113, 0.5918, 0.5014]]}, "definitions": "The barrier for holes is the channel's valence edge less the insulator's, and that for electrons is the insulator's conduction edge less the channel's. By our own rule, the glass's valence edge passes over one filled level for every 20 anions, which in oxides usually puts it 0.2 to 0.7 eV under the highest, and with nitrogen can put it further. Its conduction edge passes over up to as many empty levels that are spread over fewer than ten atoms.", "run_times": ["r²SCAN and HSE06 on the channel's crystal in our DFT code (8 atoms): 46 s on 16 vCPUs (Intel Xeon).", "melt, quench and vibrations of the glass with PET-MAD, 6 runs (99 atoms): 858 to 1,550 s each on 4 vCPUs (AMD EPYC, Intel Xeon).", "r²SCAN relaxation of the glass in our DFT code, 6 runs (99 atoms): 121 to 575 s each on 16 vCPUs (AMD EPYC, Intel Xeon).", "levels of the glass in our DFT code, once with HSE06 and twice with dielectric-dependent PBE0, 6 runs (99 atoms): 457 to 883 s each on 16 vCPUs (AMD EPYC, Intel Xeon).", "melt and quench of the insulator on the channel with PET-MAD, 10 runs (226 atoms): 659 to 2,168 s each on 16 vCPUs (AMD EPYC, Intel Xeon).", "r²SCAN relaxation of the stack in our DFT code, 10 runs (226 atoms): 254 to 766 s each on 16 vCPUs (AMD EPYC, Intel Xeon)."]}